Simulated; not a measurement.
{"formula": "MgMnTe2", "space_group": "R3m", "property": "band gap and magnetic moments under pressure", "method": {"name": "r²SCAN+rVV10, from cells of slightly less and more volume with the shape and atoms relaxed, at 0 K", "program": "dft", "known_error": "In our tests of r²SCAN on nine mostly stiff crystals without moments, the gap's dE/d ln V was on average 1.0 eV from the measured one and its dE/dP 7 meV per GPa, though a soft crystal's error per GPa can be many times that, and those tests say nothing of a magnet's slopes."}, "notes": ["The slopes leave out spin–orbit coupling, which can change them.", "The remaining notes are on the crystal's structure and ground state.", "A non-collinear magnetic order, of which none was calculated, may be lower.", "Without a U, the gap in r²SCAN+rVV10 of a compound with moments on an open d shell can be several times too narrow.", "With spin–orbit coupling a gap in r²SCAN+rVV10 is usually too narrow, so it needn't be nearer the real one than the gap without.", "r²SCAN+rVV10 can choose the wrong magnetic order, or give one to a crystal that really has none."], "caution": "The crystal's structure or ground state is in some doubt; see the notes after the results.", "values": {"gap_slope_with_pressure_meV_per_GPa": -51.8, "gap_slope_with_log_volume_eV": 2.1, "least_direct_gap_slope_with_log_volume_eV": 1.72, "log_moment_slope_with_log_volume": 0.14, "hydrostatic_bulk_modulus_GPa": 40.6}, "structure": {"cell": {"a": 4.499, "c": 22.043}, "sites": [["Mg", "3a", 0, 0, 0], ["Mn", "3a", 0, 0, 0.4995], ["Te", "3a", 0, 0, 0.1267], ["Te", "3a", 0, 0, 0.6231]], "relaxed_in": "r²SCAN+rVV10", "starting_structure": "a calculated one from the Alexandria database"}, "ground_state": {"method": "r²SCAN+rVV10", "program": "dft", "energy_above_hull_meV_per_atom": 23, "band_gap_eV": 2.17, "band_gap_with_spin_orbit_eV": 2.04, "magnetic_order": "antiferromagnetic"}, "notes_on_the_results": {"notes": ["With 2% less and more volume (steps of 0.02 in ln V), and the shape and atoms relaxed, in the same magnetic order, the pressure changes by +0.84 and −0.78 GPa, which is a bulk modulus of 40.6 GPa. Each 1% of volume changes a by 0.33% and c by 0.34%.", "The r²SCAN+rVV10 gap changes by −44 meV when squeezed and by +40 meV when stretched, so dE/d ln V is 2.10 eV and dE/dP is −51.8 meV per GPa.", "The least direct gap changes by −36 meV when squeezed and by +33 meV when stretched, so its dE/d ln V is 1.72 eV and its dE/dP is −42.4 meV per GPa.", "The integral of the spin density's size, which is 1.21 μB per atom, changes by −0.29% when squeezed and by +0.28% when stretched, so d ln m/d ln V is 0.14.", "The remaining notes are on the crystal's structure and ground state.", "In its magnetic order, a distortion strains the crystal by up to 0.4%, which is averaged out in the structure that is given."]}, "run_times": {"this_property": ["r²SCAN+rVV10 relaxation in a fixed cell, 7 runs (8 atoms, 160 k-points, spin-polarised): from 19 s (3 steps) to 23 s (4 steps) on 16 vCPUs (AMD EPYC), summing to 2.5 min.", "r²SCAN+rVV10 single point with band energies, 3 runs (8 atoms, 160 k-points, bands at 45 k-points, spin-polarised): 7 to 14 s each on 16 vCPUs (AMD EPYC), summing to 33 s.", "Together these used 49 vCPU-minutes."]}}